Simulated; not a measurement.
{"formula": "Rb2SrCd2O4", "space_group": "C2/m", "property": "band gap", "method": {"name": "HSE06, without phonons or spin–orbit coupling, but for the values that name the coupling", "program": "dft", "known_error": "In our tests on 31 oxides and halides of Zn, Cd, Ga, In, Ge, Sn or Sb, HSE06's gap was nearly always narrower than the measured one, by 0.55 eV on average."}, "notes": ["Coordinates of k are in the reciprocal axes of the conventional cell."], "values": {"band_gap_eV": 2.67, "gap_type": "direct", "valence_top_at": "Γ", "conduction_bottom_at": "Γ", "least_direct_gap_eV": 2.67, "band_gap_with_spin_orbit_eV": 2.67}, "structure": {"cell": {"a": 13.118, "b": 3.797, "c": 9.3, "beta": 129.26}, "sites": [["Rb", "4i", 0.1758, 0, 0.7821], ["Sr", "2a", 0, 0, 0], ["Cd", "4i", 0.3697, 0, 0.6289], ["O", "4i", 0.2184, 0, 0.3334], ["O", "4i", 0.4387, 0, 0.118]], "relaxed_in": "r²SCAN", "starting_structure": "a calculated one from the Alexandria database"}, "ground_state": {"method": "r²SCAN", "program": "dft", "energy_above_hull_meV_per_atom": 0, "band_gap_eV": 1.76, "magnetic_order": "none"}, "notes_on_the_results": {"notes": ["The valence bands are as high at a point near k = (1, 0.31, −0.5), to within 0.01 eV.", "Spin–orbit coupling doesn't change the gap in r²SCAN on this structure, and so is taken not to change HSE06's."]}, "run_times": {"this_property": ["HSE06 single point with band energies (9 atoms, 60 k-points, bands at 5 k-points): 14 s on 16 vCPUs (AMD EPYC).", "r²SCAN+SOC single point with band energies (9 atoms, 60 k-points, with a search for the band edges over many further k-points): 14 s on 16 vCPUs (Intel Xeon).", "Together these used 7.5 vCPU-minutes.", "Of these, the runs added for a study of the band edges with spin–orbit coupling (methods run: r²SCAN+SOC) used 3.7 vCPU-minutes.", "A calculation may also rest on runs that weren't added for it."]}}